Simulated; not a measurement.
{"material": "amorphous Sn₇₀Mg₃₀ oxide", "family": "amorphous oxide semiconductors", "design": {"base": "Sn", "second": "Mg", "second_percent": 30, "third": null, "third_percent": 0, "fourth": null, "fourth_percent": 0}, "nominal_atomic_percent": {"Mg": 11.11, "O": 62.96, "Sn": 25.93}, "method": "One cell of this glass, which learned potentials quenched from the melt and DFT then relaxed. One cell's values scatter about the glass's. Springs kept the hot anions from pairing. So fast a quench leaves more disorder than a real glass has, and the composition may really crystallise or unmix. VASP then calculated the cells in r²SCAN+rVV10 at one k-point, without spin. A cell counts as relaxed if no force is over 0.15 eV/Å. A learned potential proposes how the ions follow a strain or a field, and directions in which it slides are pinned. That can leave one cell's modulus a fifth too high. The moduli are Voigt's averages, an upper bound. Neighbours are counted within 1.32 times the cation's usual distance to its three nearest anions, and their means are over the cations. The mean bond length averages each kind of bond's median. The formation energy is from the elements' crystals and molecules, whose runs had their own cutoff and k-meshes, with no correction. The electrons' responses are plain r²SCAN's. The spectrum is of independent electrons on a finer mesh, with the empty bands raised by HSE06's shift. Tauc's line is fitted where α is 30,000 to 200,000 per cm, and no gap is given where it ends well below the cells' lowest transitions. The index is at 633 nm, from ε∞ in a finite field, with that spectrum's dispersion.", "check_against_measurements": {"summary": "Against measurements on dense films and bulk glasses of oxides and oxynitrides, this method's mean error, and its root-mean-square error in a change, were: density 1% low and 5% (45 cases); Young's modulus 18% low and 21% (29 cases); index 1% high and 3% (34 cases); dielectric constant κ 3% low and 37% (76 cases); Tauc gap 13% low and 23% (31 cases, and 1 with no value). Over amorphous materials of all sorts, they were 1% high and 2% for 50 bond lengths, and 1% high and 13% for 53 coordination numbers. No formation energy or thermal conductivity was compared.", "properties": {"density": {"bar": "met", "least_change_taken_as_resolved": "12%"}, "Young's modulus": {"bar": "missed, with an error in a change of 21% (23% among films), against a bar of 11% and 64% for predicting no change", "least_change_taken_as_resolved": "26%"}, "refractive index": {"bar": "missed, with an error in a change of 4.1% among films, against a bar of 3.5% and 19% for predicting no change", "least_change_taken_as_resolved": "7%"}, "dielectric constant κ": {"bar": "missed, with an error in a change of 37% (45% among films), against a bar of 15% and 90% for predicting no change", "least_change_taken_as_resolved": "57%"}, "mean bond length": {"bar": "missed, with an error in a change of 2.7% among films, against a bar of 2% and 22% for predicting no change", "least_change_taken_as_resolved": "4%"}, "mean coordination number": {"bar": "missed, with an error in a change of 13% (15% among films), against a bar of 10% and 69% for predicting no change", "least_change_taken_as_resolved": "17%"}}}, "atoms_in_the_cell": {"Mg": 12, "O": 64, "Sn": 26}, "density_g_per_cm3": 5.798, "youngs_modulus_gpa": 107.605, "mean_coordination": 5.553, "mean_bond_length_angstrom": 2.053, "formation_energy_ev_per_atom": -2.015, "bulk_modulus_gpa": 112.412, "shear_modulus_gpa": 40.137, "failures": [], "structure_from_the_learned_potential": {"cubic_cell_side_angstrom": 10.836, "positions_angstrom": {"Mg": [[9.56, 5.794, 4.634], [4.653, 4.501, 0.448], [6.863, 10.132, 0.443], [10.271, 5.167, 8.972], [7.837, 8.498, 5.182], [4.387, 0.892, 9.133], [0.067, 10.801, 4.126], [6.437, 4.606, 3.617], [3.178, 6.241, 9.421], [1.657, 8.354, 4.898], [9.416, 0.941, 1.17], [3.619, 10.706, 3.443]], "O": [[1.073, 2.94, 0.903], [8.094, 7.209, 0.117], [0.601, 0.862, 8.004], [0.294, 0.456, 0.323], [0.68, 9.833, 5.83], [6.385, 1.207, 9.01], [4.114, 7.979, 8.982], [1.691, 0.502, 3.124], [5.983, 7.893, 5.322], [4.646, 3.793, 2.544], [8.688, 2.53, 0.342], [8.758, 1.611, 8.364], [10.606, 5.206, 0.242], [1.83, 3.526, 3.32], [5.773, 0.209, 4.136], [5.266, 3.86, 5.333], [2.865, 10.447, 8.253], [3.023, 7.356, 0.441], [10.679, 8.021, 0.884], [9.844, 1.449, 3.128], [7.091, 1.477, 6.104], [6.506, 3.916, 7.906], [3.502, 8.46, 5.795], [1.334, 6.506, 2.713], [1.106, 7.351, 6.523], [5.363, 6.286, 2.997], [7.802, 5.025, 4.936], [3.932, 5.963, 7.301], [3.368, 0.492, 5.272], [5.875, 2.991, 0.17], [0.283, 4.753, 5.381], [0.735, 1.791, 5.676], [7.365, 5.0, 1.866], [8.657, 9.628, 6.789], [6.972, 2.703, 3.421], [0.211, 3.258, 8.997], [1.5, 5.425, 8.567], [8.234, 4.668, 9.858], [4.327, 1.885, 7.374], [2.392, 9.865, 0.491], [5.746, 10.024, 7.224], [0.452, 8.968, 3.265], [9.246, 4.156, 7.41], [2.751, 3.749, 6.175], [3.982, 1.097, 1.953], [3.847, 4.021, 9.206], [9.417, 7.087, 8.65], [2.686, 4.851, 0.362], [7.183, 0.685, 1.829], [0.101, 9.179, 8.932], [5.784, 8.629, 1.263], [3.157, 8.738, 3.182], [3.095, 5.969, 4.684], [9.506, 7.543, 5.402], [8.765, 10.018, 4.037], [2.651, 1.549, 10.139], [8.098, 7.428, 3.03], [5.086, 10.532, 10.472], [9.201, 2.465, 5.405], [8.858, 9.82, 1.005], [10.112, 4.42, 2.818], [5.682, 6.088, 10.666], [7.854, 9.626, 9.557], [6.673, 7.142, 7.718]], "Sn": [[7.796, 0.96, 3.901], [1.166, 4.824, 1.734], [1.344, 10.674, 9.59], [5.713, 2.062, 1.937], [6.676, 6.888, 1.586], [10.827, 3.038, 4.214], [1.711, 8.2, 1.718], [3.532, 4.051, 4.241], [5.213, 0.714, 5.995], [9.473, 8.702, 2.519], [7.401, 2.786, 9.583], [1.954, 3.502, 9.826], [7.234, 6.325, 9.334], [9.003, 4.359, 1.033], [1.943, 0.349, 6.603], [7.577, 10.792, 7.971], [4.223, 8.853, 10.775], [9.449, 8.553, 10.187], [2.002, 1.185, 1.328], [4.939, 7.992, 7.165], [10.309, 2.409, 7.335], [1.874, 5.554, 6.537], [7.684, 3.597, 6.234], [4.515, 3.935, 7.302], [10.262, 8.365, 7.046], [4.391, 7.492, 4.209]]}}, "structure_relaxed_by_dft": {"cubic_cell_side_angstrom": 10.803, "positions_angstrom": {"Mg": [[9.547, 5.745, 4.644], [4.647, 4.459, 0.472], [6.849, 10.108, 0.44], [10.237, 5.168, 8.938], [7.812, 8.442, 5.112], [4.366, 0.927, 9.142], [0.064, 10.771, 4.13], [6.436, 4.609, 3.58], [3.217, 6.223, 9.415], [1.601, 8.289, 4.855], [9.37, 0.919, 1.169], [3.596, 10.68, 3.429]], "O": [[1.025, 2.945, 0.922], [8.043, 7.165, 0.064], [0.608, 0.881, 7.98], [0.274, 0.461, 0.33], [0.673, 9.78, 5.818], [6.364, 1.205, 8.981], [4.137, 7.965, 8.946], [1.682, 0.514, 3.135], [5.949, 7.879, 5.269], [4.659, 3.752, 2.584], [8.683, 2.517, 0.349], [8.755, 1.59, 8.354], [10.6, 5.209, 0.252], [1.836, 3.503, 3.323], [5.762, 0.309, 4.097], [5.29, 3.759, 5.37], [2.861, 10.406, 8.246], [3.004, 7.332, 0.417], [10.635, 7.958, 0.872], [9.843, 1.451, 3.092], [7.078, 1.471, 6.147], [6.489, 3.962, 7.927], [3.459, 8.428, 5.752], [1.338, 6.512, 2.742], [1.097, 7.305, 6.504], [5.329, 6.248, 2.951], [7.756, 5.055, 4.935], [3.932, 5.935, 7.292], [3.355, 0.529, 5.248], [5.877, 2.962, 0.194], [0.287, 4.694, 5.401], [0.703, 1.752, 5.643], [7.358, 4.997, 1.844], [8.615, 9.573, 6.743], [7.01, 2.727, 3.396], [0.206, 3.275, 8.944], [1.514, 5.418, 8.575], [8.239, 4.645, 9.826], [4.3, 1.881, 7.385], [2.368, 9.844, 0.488], [5.714, 10.006, 7.165], [0.461, 8.972, 3.231], [9.185, 4.136, 7.366], [2.747, 3.7, 6.189], [3.945, 1.123, 1.96], [3.835, 4.002, 9.224], [9.401, 7.054, 8.585], [2.698, 4.82, 0.422], [7.205, 0.68, 1.827], [0.083, 9.164, 8.898], [5.759, 8.604, 1.244], [3.152, 8.719, 3.132], [3.124, 5.894, 4.676], [9.521, 7.535, 5.309], [8.761, 10.011, 4.028], [2.617, 1.562, 10.119], [8.012, 7.449, 3.015], [5.063, 10.539, 10.479], [9.132, 2.454, 5.341], [8.828, 9.766, 0.992], [10.08, 4.432, 2.837], [5.641, 6.04, 10.599], [7.822, 9.604, 9.514], [6.662, 7.134, 7.656]], "Sn": [[7.828, 0.998, 3.904], [1.175, 4.825, 1.768], [1.321, 10.653, 9.562], [5.711, 2.021, 1.959], [6.644, 6.865, 1.546], [10.802, 3.013, 4.189], [1.694, 8.184, 1.687], [3.542, 3.971, 4.264], [5.194, 0.762, 5.974], [9.444, 8.667, 2.522], [7.395, 2.766, 9.566], [1.925, 3.518, 9.83], [7.183, 6.249, 9.257], [9.0, 4.345, 1.03], [1.94, 0.325, 6.586], [7.549, 10.762, 7.92], [4.201, 8.849, 10.734], [9.408, 8.508, 10.144], [1.97, 1.197, 1.336], [4.923, 7.994, 7.113], [10.268, 2.41, 7.298], [1.882, 5.519, 6.537], [7.609, 3.596, 6.199], [4.504, 3.919, 7.329], [10.222, 8.328, 7.012], [4.358, 7.455, 4.165]]}}, "run_times": ["melt and quench on the learned potential PET-MAD-S 1.6 (with VASP's single points, to correct its pressure), 6 runs (100 to 102 atoms): 2,322 to 5,974 s each on 16 vCPUs (AMD EPYC, Intel Xeon).", "r²SCAN+rVV10 relaxation in VASP, 6 runs (100 to 102 atoms): 325 to 858 s each on 16 vCPUs (AMD EPYC, Intel Xeon).", "r²SCAN response to a field in VASP, 4 runs (100 atoms): 2,004 to 2,391 s each on 16 vCPUs (AMD EPYC).", "r²SCAN+rVV10 force constants in VASP, 4 runs (100 atoms): 577 to 2,865 s each on 16 vCPUs (AMD EPYC, Intel Xeon).", "r²SCAN+rVV10 elastic constants in VASP, 6 runs (100 to 102 atoms): 1,086 to 1,720 s each on 16 vCPUs (AMD EPYC, Intel Xeon).", "HSE06 levels in VASP, 4 runs (100 atoms): 173 to 721 s each on 16 vCPUs (AMD EPYC, Intel Xeon).", "r²SCAN optical spectrum in VASP, 4 runs (100 atoms): 1,073 to 3,554 s each on 16 vCPUs (AMD EPYC, Intel Xeon)."]}